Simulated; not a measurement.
{"formula": "BiSiTe3", "space_group": "R-3", "property": "point defect", "of": {"defect": "Sb on Te's site"}, "method": {"name": "r²SCAN+rVV10 supercell at one k-point, searched from several starting structures in PBEsol, corrected for its size, and set against HSE06's band edges", "program": "VASP 6.6.1, with our DFT code for the band edges and the permittivity, and pydefect 0.10.1 for the correction", "known_error": "Twenty-four acceptors' levels were 0.26 eV from measured ones on average, and mostly too deep; formation energies were 0.5 eV off for Schottky and Frenkel pairs, nearly all in halides, and a like calculation of neutral oxygen vacancies was 0.8 eV off."}, "notes": ["Charges from +3 to −1 were calculated, in a supercell of 50 atoms whose images lie 11.1 Å apart. There, at one mean-value k-point, away from Γ, VASP relaxed 15 defect structures with PBEsol, and then, with r²SCAN+rVV10, the best at each charge that the defect held. A relaxation stops, often at its first step in the second functional, once it is predicted to gain under 4 meV more in the first or 8 meV in the second, and that gain is counted. One that runs out of steps may have up to 50 meV left. The size correction (after Kumagai and Oba) uses a static permittivity of 10 to 33 by axis.", "Only the nearest neighbours are listed, so longer bonds may be left out.", "The remaining notes are on the crystal's structure and ground state.", "The ground state's two gaps alone don't show whether spin–orbit coupling has inverted the bands.", "Without spin–orbit coupling, the gap in r²SCAN+rVV10 of a compound of Pb, Bi or Po can be far wider than the real one, as it is in PbTe and Bi₂Te₃.", "With spin–orbit coupling a gap in r²SCAN+rVV10 is usually too narrow, unless the bands are inverted, so it needn't be nearer the real one than the gap without."], "caution": "Some of these results are doubtful; see the notes after them.", "values": {"host_band_gap_eV": 1.24, "stable_charges": [0, -1], "transition_levels": [{"charges": "0/-1", "above_valence_band_eV": 0.02, "below_conduction_band_eV": 1.22, "kind": "shallow acceptor"}], "formation_energy_with_fermi_level_at_valence_band_top_eV": {"0": 0.89, "-1": 0.9}, "formation_energy_with_fermi_level_in_mid_gap_eV": 0.29, "growth_for_these_energies": {"favours_the_defect": "most", "chemical_potentials_from_elements_at_0_K_eV": {"Sb": 0.0, "Te": -0.29}, "in_equilibrium_with": ["elemental Sb", "elemental Si", "solid Bi₂Te₃ from the Materials Project"]}}, "structure": {"cell": {"a": 7.302, "c": 21.84}, "sites": [["Bi", "6c", 0, 0, 0.1671], ["Si", "6c", 0, 0, 0.4471], ["Te", "18f", 0.002, 0.3272, 0.591]], "relaxed_in": "r²SCAN+rVV10", "starting_structure": "a calculated one from the Open Quantum Materials Database"}, "ground_state": {"method": "r²SCAN+rVV10", "program": "our DFT code", "energy_above_hull_meV_per_atom": 0, "magnetic_order": "none"}, "notes_on_the_results": {"notes": ["Aligned by the mean electrostatic potential, HSE06's valence-band top lies 0.16 eV below r²SCAN+rVV10's, and its conduction-band bottom 0.06 eV above r²SCAN+rVV10's, whose gap is 1.02 eV with the supercell's settings. These values leave out spin–orbit coupling, which narrows the ground state's gap by 0.73 eV. Unless it is said below, a deep level stays put while those edges move, so its depth changes by that edge's shift.", "The level (0/−1) is shallow: no deeper state of its hole was found by a search that began in PBEsol, and a hydrogen-like model with a calculated band mass of 0.67 free-electron masses binds it by roughly 0.019 eV. No positive state was found to be stable in the gap (though the crossing (+1/−1) lies only 0.03 eV inside the valence band).", "At a charge of −1, it has 1 Si at 2.57 Å and 2 Bi at 3.03 to 3.07 Å, where Te had 1 Si at 2.52 Å and 2 Bi at 3.16 Å.", "At a charge of +1 it or the atoms near it can rearrange, but the best such structure that was found misses being stable by 0.08 eV where it comes nearest: it has 1 Si at 2.61 Å, 1 Te at 2.95 Å and 1 Bi at 3.18 Å, where Te had 1 Si at 2.52 Å and 1 Bi at 3.17 Å, and lies 0.5 Å off the site, and one Te atom has moved 0.7 Å towards the defect's site.", "These numbers aren't settled, and are only for information. With the Fermi level at the valence-band top, the formation energy came out at 0.96 eV at a charge of +1.", "With the Fermi level at the valence-band top, the formation energy is 1.38 eV at a charge of +2. By these runs that charge is never stable, and in a larger cell the defect may not keep it.", "With the Fermi level less than 0.33 eV below the conduction-band bottom its energy is below zero, so it would form until it had pushed the Fermi level back."]}, "run_times": {"this_property": ["Our DFT code, r²SCAN single point, 2 runs (10 atoms): 7 s (32 k-points) and 12 s (5×5×5 k-mesh) on 4 vCPUs (AMD EPYC).", "Our DFT code, r²SCAN single point with band energies, 3 runs (10 atoms): from 7 s (32 k-points, bands at 4 k-points) to 21 s (32 k-points, bands at 51 k-points) on 4 vCPUs (AMD EPYC), summing to 38 s.", "Our DFT code, HSE06 single point with band energies (10 atoms, 4×4×4 k-mesh, bands at 2 k-points): 1.7 min on 16 vCPUs (AMD EPYC).", "Our DFT code, r²SCAN DFPT Γ-point phonons, permittivity and Born charges with their ground state (10 atoms, 81 k-points, further k-points of its own for the field's response): 97 s on 16 vCPUs (AMD EPYC).", "pydefect, finite-size charge corrections, 19 runs: 2 to 3 s each on 4 vCPUs (AMD EPYC), summing to 40 s.", "Its runs, timed or not, include those on the perfect crystal, and any on an element, but not those behind its hull of competing phases."]}}